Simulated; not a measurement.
{"formula": "Sc2Ni", "space_group": "Pnma", "property": "electric field gradients and quadrupole couplings", "method": {"name": "r²SCAN", "program": "our DFT code", "known_error": "In our tests on 74 crystals, 83 quadrupole couplings of various elements lay typically 10% from the measured ones, and within 25% four times in five, though small ones can be far off."}, "notes": ["The gradients are for atoms at rest. Vzz is the tensor's principal value of largest size. A coupling is the size of eQVzz/h, for the isotope's tabulated quadrupole moment Q (Stone, IAEA, INDC(NDS)-0833, 2021). A site's number counts its element's sites in the structure's order.", "The gradient at Ni is less sure than the known error says. In our repeats of gradients over 0.3 × 10²¹ V/m² that passed our other checks, our DFT code's and VASP's sizes differed by over a quarter at 17 of 48 sites of Ni and 12 of 44 of Ir, against 4% of all others."], "caution": "Some of these results are doubtful; see the notes after them.", "structure": {"cell": {"a": 6.338, "b": 4.471, "c": 7.901}, "sites": [["Sc", "4c", 0.0168, 0.25, 0.1712], ["Sc", "4c", 0.1445, 0.25, 0.5825], ["Ni", "4c", 0.2383, 0.25, 0.9072]], "relaxed_in": "r²SCAN", "starting_structure": "a calculated one from the Open Quantum Materials Database"}, "values": {"sites": {"Sc1": {"Vzz_1e21_V_per_m2": -0.8, "asymmetry": 0.93, "Vzz_axis": "along a", "isotope": "45Sc", "quadrupole_coupling_size_MHz": 4.25, "highest_NQR_line_MHz": 0.827}, "Sc2": {"Vzz_1e21_V_per_m2": -0.99, "asymmetry": 0.84, "Vzz_axis": "towards a neighbouring Ni", "isotope": "45Sc", "quadrupole_coupling_size_MHz": 5.28, "highest_NQR_line_MHz": 1.05}, "Ni": {"Vzz_1e21_V_per_m2": 3.68, "asymmetry": 0.24, "isotope": "61Ni", "quadrupole_coupling_size_MHz": 14.4, "highest_NQR_line_MHz": 7.27}}}, "ground_state": {"method": "r²SCAN", "program": "our DFT code", "energy_above_hull_meV_per_atom": 0, "magnetic_order": "none"}, "notes_on_the_results": {"notes": ["At Ni, a coarser mesh of k-points may change the gradient by up to a quarter, or by 0.04 × 10²¹ V/m² where it is small.", "Where the asymmetry is near 1, Vzz's sign and axis say little."]}, "run_times": {"this_property": ["Our DFT code, r²SCAN single point with electric field gradients, 2 runs (12 atoms): 14 s (840 k-points) and 17 s (420 k-points) on 16 vCPUs."]}}